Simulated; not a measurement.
{"formula": "Ag2PtF8", "space_group": "C2/m", "property": "altermagnetism and spin splitting", "method": {"name": "r²SCAN", "program": "dft", "known_error": "Its classing of a given order agreed with a second analysis for all 137 antiferromagnets in our tests, so it is as sure as the calculated order and structure."}, "notes": ["The values leave out spin–orbit coupling.", "The remaining notes are on the crystal's structure and ground state.", "r²SCAN can choose the wrong magnetic order, or give one to a crystal that really has none."], "caution": "The crystal's structure or ground state is in some doubt; see the notes after the results.", "values": {"is_altermagnet": false, "largest_spin_moment_within_a_sphere_μB": 0.49}, "structure": {"cell": {"a": 9.075, "b": 7.23, "c": 4.634, "beta": 83.16}, "sites": [["Ag", "4i", 0.3592, 0, 0.2701], ["Pt", "2a", 0, 0, 0], ["F", "4i", 0.126, 0, 0.3096], ["F", "4i", 0.415, 0, 0.754], ["F", "8j", 0.132, 0.1856, 0.809]], "relaxed_in": "r²SCAN", "starting_structure": "a calculated one from the Alexandria database"}, "ground_state": {"method": "r²SCAN", "program": "dft", "energy_above_hull_meV_per_atom": 42, "magnetic_order": "antiferromagnetic"}, "notes_on_the_results": {"notes": ["In the calculated order, spins are opposed in all of the Ag–Ag pairs at 3.36 Å and in all at 3.52 Å. The real crystal's pattern can be another.", "It isn't an altermagnet, since a translation takes one spin's atoms to the other's, which makes the two spins' bands the same at every k-point. None of the orders that were searched is one.", "The remaining notes are on the crystal's structure and ground state.", "Without a U, the gap in r²SCAN of a compound with moments on an open d shell can be several times too narrow."]}}